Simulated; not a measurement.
{"title": "CH₃F breaking its C–F bond, on bare C54-TiSi₂(001)", "sort": "an etchant's dissociation", "process": "chemical etching, by neutral molecules or atoms in a vacuum, with no ions, light or solvent", "equation": "the surface + CH₃F(g) → CH₃ (on 1 Si) + F (on 1 Ti)", "notation": "A star marks an atom that is bound to the rest of the solid, a dot a dangling bond, and (g) one molecule or atom in the gas.", "surface": "bare C54-TiSi₂(001).", "molecules": ["CH₃F, fluoromethane"], "series": [{"series": "A molecule breaks one of its bonds on a bare surface (the surface: bare C54-TiSi₂(001))", "what_changes": "the etchant", "here": "CH₃F"}, {"series": "A molecule breaks one of its bonds on a bare surface (the etchant: CH₃F)", "what_changes": "the surface and its site", "here": "bare C54-TiSi₂(001)"}], "method": {"slab": "The slab was cut from the bulk crystal, with 4 atomic layers. The lowest 2 are held at the bulk's places. For this record DFT relaxed all but the 48 held atoms of the slab's 96 (Ti₃₂Si₆₄), in a periodic cell of 12.55 by 12.62 Å at 98° (1.57 nm²) that is 22.5 Å high.", "dft": "Plane-wave PAW DFT, with a cutoff of 570 eV (around which the plane waves fade out), a 3×3 mesh of k-points centred on Γ, Gaussian smearing of 0.2 eV and a dipole correction. Each gas is one molecule in a box, at the same cutoff. Structures were converged on r²SCAN+rVV10's own forces, to 0.03 eV/Å unless a doubt says otherwise, by our optimiser, in which a learned potential only chooses the next point. Each energy is then a single point with a search for lower electronic states, magnetic ones included. The values in rev-vdW-DF2 and RPBE are such single points on r²SCAN+rVV10's structures, and not those methods' own minima or saddles. RPBE has no dispersion term, so can put a state that dispersion binds, as it does a large adsorbed molecule, far too high.", "search": "Paths were searched with the potential PET-MAD (PET-MAD-S 1.6, learned from r²SCAN without spin), with D3(BJ) added. From 16 choices of reacting atoms it relaxed 105 poses with the bonds half made, tried to climb from 18 of them to saddles, and drove the bonds from 10 other starts, and found 13 paths, repeats included. The choices were of these sorts: with only F drawn to Si; with only F drawn to Ti; with F drawn to Si and C to Si; with F drawn to Ti and C to Si; with F drawn to Si and C to Ti. 5 of the lowest paths were then tried in DFT. The record gives one that runs downhill from the gas if there is one, and otherwise the lowest, preferring those without side reactions. Each saddle has a negative curvature in DFT, and was followed down on both sides. A lower path, or another reaction altogether, may exist. Any barrier between the gas and the path's start wasn't searched for in DFT. Beside those counts, a second search from 40 new starts, with another learned potential, offered DFT no further path. DFT's search for the path ran out of steps or time, and left lower saddles that it had converged but not followed. They may belong to other motions, such as a fragment's hop. The lowest product was sought from poses of the whole gas, and then by 392 relaxations in another learned potential, with the fragments set down at random sites or as in like cases' products. DFT relaxed 4 of the forms that those searches gave. The times that are listed leave out those searches' runs on the potentials.", "zero_point_terms": "They are harmonic, from the vibrations of 9 atoms at and around the reacting bonds, with all the others held.", "warnings": "The optimiser's points go through the program's interface for dynamics, which can warn of a trajectory's energy whenever the search jumps to an unrelated structure. A real change of electronic state at a given structure shows against its single point, and is then listed as a doubt."}, "known_errors": ["This sort of step hasn't been checked against measurements. Where 17 saddles from the same search were set against experiments, mostly for small molecules on silicon and metals, r²SCAN+rVV10's energy from the gas was off by 0.38 eV on average (70% of their mean size), and too low in 16. In a related check of 14 measured bonds of H, O, Cl and I atoms to metals, r²SCAN+rVV10 overbound by a mean 12% (28% in the four with a halogen), where RPBE erred by 5%.", "In a random 44 steps with a whole barrier, a harder search from another seed moved that by a mean 0.04 eV (3%), and lowered no highest saddle by over 0.05 eV, but in two it found only a barrier 0.3 or 0.5 eV (5 or 48%) higher. Of eight with a partial or stray path, it lowered one by 1.05 eV (75% of those barriers' mean). Of 11 with no barrier, it gave a saddle in one. ", "Energies are electronic ones, extrapolated to no smearing, with no zero-point, thermal or entropy terms and no spin–orbit coupling. They hold for this slab and coverage, and the slab's size wasn't varied for this case."], "doubts": ["Some of these results are doubtful; see the notes after them."], "reacting_bonds": {"mechanism_searched": "One C–F bond parts. The halves were drawn towards open atoms of the surface, but are free to end anywhere, or to part further.", "site_and_mechanism": "with F drawn to Si and C to Ti", "bonds_to_break": ["F101–C97"], "pairs_that_the_search_drew_together": ["Si85–F101", "Ti77–C97"]}, "outcome": "One saddle was found on the path.", "values": [{"quantity": "barrier", "definition": "The energy of the saddle less that of the path's start.", "eV": null, "withheld_because": ["The single point of the saddle, whose energy is the one used, lies 0.35 eV below the run that made its structure, so the two are probably in different electronic states."]}, {"quantity": "saddle's energy from the gas", "definition": "The energy of the saddle less that of the reactants apart. It's negative where the saddle lies below the gas's level.", "eV": null, "withheld_because": ["The single point of the saddle, whose energy is the one used, lies 0.35 eV below the run that made its structure, so the two are probably in different electronic states."]}, {"quantity": "reverse barrier", "definition": "The energy of the saddle less that of the path's end.", "eV": null, "withheld_because": ["The single point of the saddle, whose energy is the one used, lies 0.35 eV below the run that made its structure, so the two are probably in different electronic states."]}, {"quantity": "adsorption energy", "definition": "The energy of the path's start less that of the reactants apart. It's negative where the gas binds, before it reacts. Only places near the reacting sites were searched.", "eV": {"r²SCAN+rVV10": -0.72, "rev-vdW-DF2": -0.61, "RPBE": -0.15}, "agreement": "The slab's 2 methods with dispersion agree on the sign, and span 0.11 eV, or 15% of r²SCAN+rVV10's value. RPBE, without dispersion, has the same sign as r²SCAN+rVV10.", "zero_point_term_to_add_eV": {"r²SCAN+rVV10": 0.05}}, {"quantity": "reaction energy", "definition": "The energy of the path's end less that of the reactants apart. It's negative where the step releases energy. The product is the minimum in which this path ends, and may not be the lowest.", "eV": {"r²SCAN+rVV10": -3.14, "rev-vdW-DF2": -2.94, "RPBE": -2.32}, "agreement": "The slab's 2 methods with dispersion agree on the sign, and span 0.20 eV, or 6% of r²SCAN+rVV10's value. RPBE, without dispersion, has the same sign as r²SCAN+rVV10.", "zero_point_term_to_add_eV": {"r²SCAN+rVV10": -0.02}}], "notes": ["Where two minima follow each other on the path, the saddle between them wasn't located. They can differ in conformation or in bonding.", "A separate search over sites and conformers found no product of this equation alone that lies more than 0.05 eV below this path's.", "No rate is given, since the barrier or the vibrations that were calculated don't support one."], "states": {"about": "All of these are r²SCAN+rVV10's, unless a key names another method. An atom's number is its place in the cell, and a bonded neighbour is any atom within about 1.3 times the sum of the covalent radii, which at a saddle can be a mere contact. Energies count from the surface before the step, with any arriving gas far away. An imaginary wavenumber is from DFT's curvature along a direction that the optimiser's model gave, so its size is a lower limit. Stiff vibrations are the harmonic ones above 1300 cm⁻¹, of the atoms around the reacting bonds alone. Bader's charges are left out where their basins were doubtful, and on a slab with covalent bonds between like atoms, where their signs can mislead. Löwdin's are on another scale, and are too positive by the electrons that their orbitals miss, as their mean shows. Atoms' moments are Hirshfeld's. Where a molecule has no bound empty level, its LUMO is a state of its box. A d band's centre is taken from 10 eV below the Fermi level to 5 eV above. The dipole is the whole cell's, and is positive where its positive end is on top.", "in_order": [{"state": "the surface before the step", "is": "a minimum", "bonded_neighbours_Å": {"Ti77": "8 Si at 2.51 to 2.86", "Si85": "Si62 2.43, Si89 2.51, Si94 2.72, Ti78 2.58, Ti53 2.61, Ti77 2.77, Ti75 2.86"}, "loewdin_charges_e": {"Ti77": 0.61, "Si85": -0.21, "mean of all atoms": 0.08}, "work_function_eV": 3.84, "d_band_centres_from_the_fermi_level_eV": {"Ti77": 0.67}, "dipole_e_Å": 0.05}, {"state": "the arriving gas", "is": "a molecule of CH₃F", "lengths_Å": {"F101–C97": 1.39}, "stiff_vibrations_per_cm": [1481, 1491, 1491, 3025, 3110, 3112], "bonded_neighbours_Å": {"C97": "H99 1.09, H100 1.09, H98 1.09, F101 1.39", "F101": "C97 1.39"}, "loewdin_charges_e": {"C97": -0.08, "F101": -0.31, "mean of all atoms": 0.05}, "homo_lumo_gap_eV": {"r²SCAN+rVV10": 8.36}}, {"state": "the path's start", "is": "a minimum", "energy_eV": -0.72, "lengths_Å": {"F101–C97": 1.43, "Si85–F101": 3.5, "Ti77–C97": 3.28}, "stiff_vibrations_per_cm": [1462, 1467, 1477, 3057, 3161, 3172], "bonded_neighbours_Å": {"Ti77": "F101 2.18, 8 Si at 2.56 to 2.91", "Si85": "Si62 2.41, Si89 2.51, Si94 2.73, Ti78 2.58, Ti53 2.59, Ti77 2.82, Ti75 2.85", "C97": "H100 1.09, H99 1.09, H98 1.09, F101 1.43", "F101": "C97 1.43, Ti77 2.18"}, "loewdin_charges_e": {"Ti77": 0.66, "Si85": -0.2, "C97": -0.1, "F101": -0.27, "mean of all atoms": 0.07}, "work_function_eV": 3.34, "dipole_e_Å": 0.48, "other_bonds_since_the_reactants": "Ti77–F101 formed"}, {"state": "intermediate 1", "is": "a minimum", "energy_eV": -0.71, "lengths_Å": {"F101–C97": 1.43, "Si85–F101": 3.47, "Ti77–C97": 3.29}, "other_bonds_since_the_reactants": "Ti77–F101 formed"}, {"state": "the saddle", "is": "a saddle", "lengths_Å": {"F101–C97": 2.0, "Si85–F101": 3.32, "Ti77–C97": 3.56}, "imaginary_wavenumber_per_cm": 327, "stiff_vibrations_per_cm": [1407, 1409, 3120, 3301, 3308], "bonded_neighbours_Å": {"Ti77": "F101 1.90, 8 Si at 2.62 to 2.91", "Si85": "Si62 2.41, Si89 2.52, Si94 2.73, Ti78 2.58, Ti53 2.59, Ti77 2.83, Ti75 2.86", "C97": "H100 1.08, H98 1.08, H99 1.08", "F101": "Ti77 1.90"}, "loewdin_charges_e": {"Ti77": 0.78, "Si85": -0.14, "C97": -0.38, "F101": -0.44, "mean of all atoms": 0.07}, "moments_muB": {"cell": 1.0, "Ti77": 0.12, "Si85": 0.01, "C97": 0.56, "F101": 0.05}, "work_function_eV": 3.96, "dipole_e_Å": -0.06}, {"state": "the path's end", "is": "a minimum", "energy_eV": -3.14, "lengths_Å": {"F101–C97": 3.24, "Si85–F101": 3.45, "Ti77–C97": 3.7}, "stiff_vibrations_per_cm": [1366, 1461, 2758, 3035, 3105], "bonded_neighbours_Å": {"Ti77": "F101 1.81, 8 Si at 2.63 to 3.05", "Si85": "Si62 2.40, Si89 2.53, Si94 2.75, Ti78 2.57, Ti53 2.58, Ti77 2.81, Ti75 2.82", "C97": "H100 1.09, H99 1.09, H98 1.12, Si93 1.95", "F101": "Ti77 1.81"}, "loewdin_charges_e": {"Ti77": 0.82, "Si85": -0.16, "C97": -0.7, "F101": -0.46, "mean of all atoms": 0.07}, "work_function_eV": 3.98, "dipole_e_Å": -0.09, "other_bonds_since_the_reactants": "Ti77–F101 and Si93–C97 formed, and Si81–Si93 parted"}]}, "structures": {"about": "Positions in Å of the reacting groups and the atoms that hold them, with the vacuum along +z. The minima and saddles are r²SCAN+rVV10's. The slab is periodic in its plane, so two bonded atoms may be printed a cell apart.", "the path's start": "Ti53 7.18 4.68 10.35; Si62 8.06 2.05 10.26; Ti75 9.34 5.51 12.38; Ti77 5.00 3.86 12.47; Ti78 8.60 0.73 12.39; Si85 7.73 3.16 12.37; Si89 10.24 3.09 12.40; Si93 2.22 4.30 12.45; Si94 5.86 1.16 12.47; C97 4.63 3.06 15.64; H98 4.94 2.05 15.38; H99 3.55 3.18 15.59; H100 5.05 3.39 16.59; F101 5.18 3.93 14.65", "the saddle": "Ti53 7.19 4.68 10.35; Si62 8.05 2.06 10.25; Ti75 9.35 5.52 12.38; Ti77 5.00 3.88 12.58; Ti78 8.59 0.74 12.39; Si85 7.73 3.16 12.37; Si89 10.25 3.09 12.40; Si93 2.20 4.33 12.43; Si94 5.86 1.18 12.46; C97 3.97 4.00 15.98; H98 3.54 3.03 15.78; H99 3.45 4.88 15.63; H100 4.73 4.10 16.73; F101 5.26 3.91 14.46", "the path's end": "Ti53 7.19 4.68 10.35; Si62 8.06 2.05 10.25; Ti75 9.37 5.51 12.38; Ti77 5.06 3.86 12.59; Ti78 8.59 0.74 12.39; Si85 7.78 3.18 12.36; Si89 10.30 3.09 12.40; Si93 2.06 4.46 12.62; Si94 5.91 1.17 12.45; C97 1.82 3.64 14.37; H98 1.16 2.74 14.43; H99 1.36 4.38 15.03; H100 2.77 3.31 14.80; F101 5.06 3.80 14.39"}, "notes_on_the_results": {"doubts": ["This four-layer slab takes a slight (2×1) distortion, which is calculated and not a measured one. This clean face is metastable. ", "By the path's end, Si81–Si93 parted too. The search didn't ask for that, and the energies include it."]}, "run_times": ["search for the step's paths with the learned potential PET-MAD and D3(BJ) (101 atoms): 1,646 s on 16 vCPUs (AMD EPYC).", "starts for a second search with the learned potential PET-MAD and D3(BJ) (101 atoms): 263 s on 8 vCPUs (Intel Xeon).", "searches for saddles and their ends with a learned potential, and not DFT (101 atoms): 131 s on one shared H100.", "r²SCAN+rVV10 relaxation, with the learned potential PET-MAD choosing the steps, 6 runs (96 to 101 atoms): 184 to 1,064 s each on 16 vCPUs (AMD EPYC, AMD EPYC 9755).", "r²SCAN+rVV10 single point, with a search for lower electronic states, 10 runs (96 to 101 atoms): 1,049 to 2,873 s each on 16 vCPUs (AMD EPYC, AMD EPYC 9755, Intel Xeon, Intel Xeon 6975P-C, Intel Xeon Platinum 8488C).", "r²SCAN+rVV10 relaxation of a molecule in the DFT code, with the learned potential PET-MAD choosing the steps (5 atoms): 12 s on 8 vCPUs (AMD EPYC).", "r²SCAN+rVV10 single point of a molecule in the DFT code, with a search for lower electronic states (5 atoms): 22 s on 8 vCPUs (AMD EPYC).", "r²SCAN+rVV10 search for saddles and their ends in the DFT code, with the learned potential PET-MAD choosing the steps (101 atoms): 33,707 s on 16 vCPUs (AMD EPYC).", "r²SCAN+rVV10 search for saddles and their ends in the DFT code, with the learned potential PET-MAD choosing the steps (101 atoms): 54,704 s on 32 vCPUs (Intel Xeon).", "rev-vdW-DF2 single point of a molecule in the DFT code, with a search for lower electronic states (5 atoms): 15 s on 8 vCPUs (AMD EPYC).", "RPBE single point of a molecule in the DFT code, with a search for lower electronic states (5 atoms): 9 s on 8 vCPUs (AMD EPYC).", "rev-vdW-DF2 single point, with a search for lower electronic states (96 atoms): 917 s on 16 vCPUs (Intel Xeon).", "RPBE single point, with a search for lower electronic states (96 atoms): 274 s on 16 vCPUs (AMD EPYC).", "rev-vdW-DF2 single points on 3 structures in the DFT code, with a search for lower electronic states (101 atoms): 1,157 s on 32 vCPUs (Intel Xeon).", "RPBE single points on 3 structures in the DFT code, with a search for lower electronic states (101 atoms): 2,919 s on 32 vCPUs (Intel Xeon).", "r²SCAN+rVV10 force constants by finite differences in the DFT code, 4 runs (96 to 101 atoms): 1,374 to 4,043 s each on 16 vCPUs (AMD EPYC 9755, Intel Xeon 6975P-C).", "r²SCAN+rVV10 force constants by finite differences in the DFT code (5 atoms): 70 s on 8 vCPUs (AMD EPYC)."]}